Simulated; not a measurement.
{"formula": "YAl3(BO3)4", "space_group": "R32", "property": "orbital make-up of the electronic states", "method": {"name": "r²SCAN, with Löwdin's projections of the states", "program": "our DFT code", "known_error": "In our tests on 61 crystals, our DFT code and VASP agreed within 0.05 eV on a centre and 1 point on a share nine times in ten, but another choice of orbitals often changes a share by 10 to 60% of itself, and typically moves a centre by 0.1 eV, or by 0.3 for an early metal's d and 0.7 for a metal's p."}, "notes": ["Our DFT code projects the states on free atoms' orbitals, made orthogonal by Löwdin's method, and our own script averages over energy, so counts and shares are approximate.", "A shell's centre is the mean energy of the middle 80% of its filled states, over all its element's atoms, and its marks are the means around their 10% and 90% points. Its count includes its share of the bonds, so a formally empty shell has one too.", "What a shell has below the lowest energy that is counted, as in the 2s bands of N, O and F, is left out, so its count can be short.", "Energies are from the valence-band top, and states are counted down to −12 eV. A shell may have gaps between its marks, so its centre is a mean and needn't be a level. Weight in a distant band can pull a mark far out, and the centre too.", "The shares of the highest filled and the lowest empty state are means over any states that are degenerate with them. Those within 0.3 eV can differ, since a flatter band nearby can outweigh that state.", "The rest of the states lies in shells that aren't named, such as most elements' outer s, or in no orbital, as between the atoms. Most metals' empty p shells aren't projected on, so their neighbours' counts and shares take in part of that weight.", "The d shell of Y is wide enough to take in part of the neighbours' states, so its weight in the filled states can be too high.", "The remaining notes are on the crystal's structure and ground state.", "The gap in r²SCAN is typically 20 to 30% too narrow, by our tests."], "structure": {"cell": {"a": 9.286, "c": 7.224}, "sites": [["Y", "3a", 0, 0, 0], ["Al", "9d", 0.4441, 0, 0], ["B", "3b", 0, 0, 0.5], ["B", "9e", 0.557, 0, 0.5], ["O", "9e", 0.1488, 0, 0.5], ["O", "9e", 0.4087, 0, 0.5], ["O", "18f", 0.0332, 0.816, 0.1881]], "relaxed_in": "r²SCAN", "starting_structure": "a calculated one from the Materials Project"}, "values": {"filled_shells": {"Y 4d": {"electrons_per_atom": 1.1, "centre_eV": -3.1, "lower_mark_eV": -6.1, "upper_mark_eV": -1.1}, "Al 3p": {"electrons_per_atom": 0.7, "centre_eV": -4.48, "lower_mark_eV": -7.0, "upper_mark_eV": -1.8}, "B 2p": {"electrons_per_atom": 1.0, "centre_eV": -4.73, "lower_mark_eV": -6.5, "upper_mark_eV": -2.4}, "O 2p": {"electrons_per_atom": 5.0, "centre_eV": -2.98, "lower_mark_eV": -6.5, "upper_mark_eV": -0.6}}, "shares_within_0.3_eV_of_the_valence_band_top_percent": {"O 2p": 96, "B 2p": 1, "Y 4d": 1, "the rest": 1}, "shares_within_0.3_eV_of_the_conduction_band_bottom_percent": {"Y 4d": 77, "B 2p": 11, "O 2p": 8, "Al 3p": 1, "the rest": 3}, "shares_of_the_highest_filled_state_percent": {"O 2p": 96, "Y 4d": 1, "B 2p": 1, "the rest": 1}, "shares_of_the_lowest_empty_state_percent": {"Y 4d": 68, "B 2p": 17, "O 2p": 8, "Al 3p": 2, "the rest": 5}}, "ground_state": {"method": "r²SCAN", "program": "our DFT code", "energy_above_hull_meV_per_atom": 0, "magnetic_order": "none"}, "run_times": {"this_property": ["Our DFT code, r²SCAN single point with density of states (20 atoms, 5×5×5 k-mesh, 11×11×11 k-mesh for the density of states): 21 s on 16 vCPUs (AMD EPYC)."]}}